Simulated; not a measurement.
{"formula": "Rb2NiPt2Se4", "space_group": "Fmmm", "property": "relaxed structure and formation energy", "method": {"name": "r²SCAN+rVV10", "program": "our DFT code"}, "notes": ["A learned potential took the relaxation's first steps, and DFT finished it. No distortion of lower symmetry was looked for, except any that an order of spins or orbitals brings, so the crystal may be unstable against one.", "The values with spin–orbit coupling rest on a further run, with no atom moved. All the others leave it out. In our tests on six compounds, our DFT code and VASP differed by 0.01 eV per atom on average in the coupling's effect on the formation energy.", "The hull is built from a list of measured and predicted phases of these elements, in the same method. Most of those were relaxed by a learned potential and then loosely by DFT, which in a few left the potential's cell as it was.", "In our tests the cohesive energies of 22 transition metals missed by 0.4 eV per atom on average, and a compound carries its elements' errors in proportion.", "Our list of phases has no other structure of this formula, so none was compared."], "caution": "Some of these results are doubtful; see the notes after them.", "values": {"formation_energy_eV_per_atom": -0.762, "energy_above_hull_meV_per_atom": 13, "cohesive_energy_eV_per_atom": 4.05, "band_gap_eV": 0.74, "gap_is_direct": true, "least_direct_gap_eV": 0.74, "density_g_per_cm3": 6.62, "volume_Å3_per_atom": 26.06, "magnetic_order": "none", "formation_energy_with_spin_orbit_eV_per_atom": -0.744, "band_gap_with_spin_orbit_eV": 0.69, "least_direct_gap_with_spin_orbit_eV": 0.69, "dimensions_of_bonding": 3, "is_polar": false, "nearest_neighbours_Å": {"Ni–Se": 2.33, "Pt–Se": 2.46, "Rb–Se": 3.57}, "neighbours": {"Rb": "8 Se (2 at 3.57, 2 at 3.60 and 4 at 3.76 Å) and 4 Pt at 3.68 Å", "Ni": "4 Se at 2.33 Å [NiSe₄ square, angles 85 to 95°]", "Pt": "4 Se at 2.46 Å [PtSe₄ square, angles 80 to 100°]", "Se": "1 Ni at 2.33 Å, 2 Pt at 2.46 Å and 4 Rb (1 at 3.57, 1 at 3.60 and 2 at 3.76 Å)"}, "shortest_distances_of_other_pairs_Å": {"Ni–Pt": 3.11, "Pt–Pt": 3.32, "Rb–Ni": 3.86, "Rb–Rb": 3.94}, "lowest_mixture_of_other_formulas": [{"formula": "RbPt2Se3", "space_group": "R-3m", "share_of_atoms": 0.485, "formation_energy_eV_per_atom": -0.727, "structure_is_from": "the Materials Project"}, {"formula": "Rb2Ni3Se4", "space_group": "Fddd", "share_of_atoms": 0.273, "formation_energy_eV_per_atom": -0.749, "structure_is_from": "the Materials Project"}, {"formula": "Rb2PtSe2", "space_group": "Immm", "share_of_atoms": 0.202, "formation_energy_eV_per_atom": -1.057, "structure_is_from": "the Materials Project"}, {"formula": "NiPt", "space_group": "P4/mmm", "share_of_atoms": 0.04, "formation_energy_eV_per_atom": -0.127, "structure_is_from": "the Materials Project"}], "energy_above_that_mixture_meV_per_atom": 13}, "structure": {"cell": {"a": 6.64, "b": 10.534, "c": 13.415}, "sites": [["Rb", "8i", 0, 0, 0.3532], ["Ni", "4a", 0, 0, 0], ["Pt", "8e", 0.25, 0.25, 0], ["Se", "16m", 0, 0.1634, 0.1175]], "relaxed_in": "r²SCAN+rVV10", "before_relaxation": {"source": "a calculated one from the Open Quantum Materials Database", "space_group": "Fmmm", "cell": {"a": 6.786, "b": 10.712, "c": 13.737}, "sites": [["Rb", "8i", 0, 0, 0.3546], ["Ni", "4a", 0, 0, 0], ["Pt", "8e", 0.25, 0.25, 0], ["Se", "16m", 0, 0.1635, 0.1142]]}}, "notes_on_the_results": {"notes": ["Through its 4 Se, Ni shares edges with 4 Pt. Through its 4 Se, Pt shares edges with 2 Ni and 2 Pt. That count leaves out Rb.", "The formation energy is relative to bcc Rb, ferromagnetic fcc Ni, fcc Pt and trigonal Se.", "No lower state came from starting with parallel spins.", "The band gap is direct, at the zone-boundary point k = (0, 1, 1). Here k is in the reciprocal axes of the conventional cell.", "At its size, the gap in r²SCAN+rVV10 is typically 20 to 40% too narrow, by our tests, and can be under half the real one."], "on_the_method": {"known_error": "On compounds with a large volume per atom in our tests, it missed measured formation enthalpies by 0.06 eV per atom and volumes by 1.7% on average. Its competing phases and elements may have used any of our builds. Put on one zero, their energies agreed within 0.13 meV per atom in nine of ten, but about one magnetic run in fifty ended in another state."}}, "run_times": {"relaxation_and_ground_state": ["The learned potential PET-OMat, first guess at the structure, which DFT may not use (9 atoms): 9 s on 4 vCPUs (AMD EPYC).", "Our DFT code, r²SCAN+rVV10 single point, 6 runs (9 atoms): from 11 s (48 k-points, light settings) to 25 s (189 k-points) on 4 vCPUs (Intel Xeon), summing to 1.8 min.", "Our DFT code, r²SCAN+rVV10 relaxation (9 atoms, 45 k-points, 6 steps): 21 s on 4 vCPUs (Intel Xeon).", "Our DFT code, r²SCAN+rVV10 relaxation (9 atoms, 105 k-points, 2 steps): 6 s on 16 vCPUs (Intel Xeon).", "Our DFT code, r²SCAN+rVV10 single point with band energies (9 atoms, 5×5×5 k-mesh, bands at 121 k-points): 22 s on 16 vCPUs (Intel Xeon).", "Our DFT code, r²SCAN+rVV10 single point with band energies, 2 runs (9 atoms, 5×5×5 k-mesh): 15 s (bands at 25 k-points) and 16 s (bands at 14 k-points) on 4 vCPUs (Intel Xeon).", "Our DFT code, r²SCAN+rVV10+SOC single point with band energies (9 atoms, 48 k-points, bands at 10 k-points): 11 s on 16 vCPUs (Intel Xeon).", "Together these used 22 vCPU-minutes."]}}